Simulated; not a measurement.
{"formula": "Sc(BF4)3", "space_group": "P6_3/m", "property": "band gap under pressure", "method": {"name": "r²SCAN, from cells of slightly less and more volume with the shape and atoms relaxed, at 0 K", "program": "dft", "known_error": "In our tests of r²SCAN on nine mostly stiff crystals without moments, the gap's dE/d ln V was on average 1.0 eV from the measured one and its dE/dP 7 meV per GPa, though a soft crystal's error per GPa can be many times that."}, "notes": ["The remaining notes are on the crystal's structure and ground state.", "The gap of a halide in r²SCAN is typically 25 to 35% too narrow, by our tests."], "structure": {"cell": {"a": 8.868, "c": 5.21}, "sites": [["Sc", "2c", "1/3", "2/3", 0.25], ["B", "6h", 0.3902, 0.095, 0.25], ["F", "6h", 0.0274, 0.4731, 0.25], ["F", "6h", 0.2194, 0.0291, 0.25], ["F", "12i", 0.2083, 0.7382, 0.5301]], "relaxed_in": "r²SCAN", "starting_structure": "a calculated one from the Alexandria database"}, "values": {"gap_slope_with_pressure_meV_per_GPa": 83.3, "gap_slope_with_log_volume_eV": -1.82, "least_direct_gap_slope_with_log_volume_eV": -1.78, "hydrostatic_bulk_modulus_GPa": 21.9}, "ground_state": {"method": "r²SCAN", "program": "dft", "energy_above_hull_meV_per_atom": 3, "band_gap_eV": 5.99, "magnetic_order": "none"}, "notes_on_the_results": {"notes": ["With 2% less and more volume (steps of 0.02 in ln V), and the shape and atoms relaxed, the pressure changes by +0.49 and −0.38 GPa, which is a bulk modulus of 21.9 GPa. Each 1% of volume changes a by 0.61% and c by −0.22%.", "The r²SCAN gap changes by +39 meV when squeezed and by −34 meV when stretched, so dE/d ln V is −1.82 eV and dE/dP is 83.3 meV per GPa.", "The least direct gap changes by +39 meV when squeezed and by −32 meV when stretched, so its dE/d ln V is −1.78 eV and its dE/dP is 81.4 meV per GPa."]}, "run_times": {"this_property": ["r²SCAN relaxation in a fixed cell, 5 runs (32 atoms, 175 k-points): from 6 s (2 steps) to 31 s (5 steps) on 16 vCPUs, summing to 94 s.", "r²SCAN single point with band energies, 3 runs (32 atoms, 45 k-points, bands at 31 k-points): 5 to 11 s each on 16 vCPUs, summing to 23 s.", "Together these used 31 vCPU-minutes."]}}